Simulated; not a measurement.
{"formula": "WS2", "space_group": "R3m", "property": "self-trapping of a carrier as a small polaron", "of": {"carrier": "hole"}, "method": {"name": "r²SCAN+rVV10 supercell at one k-point, searched from several distortions in PBEsol, with the carrier's self-interaction avoided by taking its energy from an orbital of the distorted, neutral cell and its forces from a run with a twentieth of it", "program": "VASP 6.6.1, with our DFT code for the permittivities", "known_error": "In 34 cases in oxides and halides, of which only three were free holes, it agreed with measurement on whether a carrier traps itself."}, "notes": ["A starting distortion around a single atom was calculated for W and S.", "The values leave out spin–orbit coupling.", "The remaining notes are on the crystal's structure and ground state.", "The gap in r²SCAN+rVV10 is typically 20 to 30% too narrow, by our tests.", "With spin–orbit coupling a gap in r²SCAN+rVV10 is usually too narrow, so it needn't be nearer the real one than the gap without."], "structure": {"cell": {"a": 3.172, "c": 18.714}, "sites": [["W", "3a", 0, 0, 0], ["S", "3a", 0, 0, 0.2499], ["S", "3a", 0, 0, 0.4168]], "relaxed_in": "r²SCAN+rVV10", "starting_structure": "a measured one from the Crystallography Open Database"}, "values": {"trapping_energy_eV": 0.0}, "ground_state": {"method": "r²SCAN+rVV10", "program": "our DFT code", "energy_above_hull_meV_per_atom": 0, "magnetic_order": "none"}, "notes_on_the_results": {"notes": ["The supercell has 48 atoms, and its images lie 9.6 Å apart. In that cell, at one mean-value k-point, away from Γ, VASP relaxed six starting distortions with PBEsol, in which none bound the hole, and then the likeliest of them with r²SCAN+rVV10. In r²SCAN+rVV10, at that k-point, the undistorted cell's highest filled orbital is 74% on W and 26% on S, counting only what lies within spheres about the atoms.", "No self-trapped hole was found. From the likeliest starting structure it spread too far to count as localised in both functionals, even when the forces that it exerts on the atoms were artificially increased. So the trapping energy is given as 0. A large polaron, wider than the cell, isn't ruled out."]}, "run_times": {"this_property": ["Our DFT code, r²SCAN single point, 2 runs (3 atoms): 2 s (196 k-points) and 3 s (722 k-points) on 4 vCPUs (AMD EPYC).", "Our DFT code, r²SCAN single point with band energies, 2 runs (3 atoms, 196 k-points): 3 s (bands at 37 k-points) and 4 s (bands at 151 k-points) on 4 vCPUs (AMD EPYC).", "Our DFT code, r²SCAN DFPT Γ-point phonons, permittivity and Born charges with their ground state (3 atoms, 338 k-points, further k-points of its own for the field's response): 11 s on 4 vCPUs (AMD EPYC)."]}}